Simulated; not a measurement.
{"formula": "Ta5V5Ge6", "space_group": "Amm2", "property": "orbital make-up of the electronic states", "method": {"name": "r²SCAN, with Löwdin's projections of the states", "program": "our DFT code", "known_error": "In our tests on 61 crystals, our DFT code and VASP agreed within 0.05 eV on a centre and 1 point on a share nine times in ten, but another choice of orbitals often changes a share by 10 to 60% of itself, and typically moves a centre by 0.1 eV, or by 0.3 for an early metal's d and 0.7 for a metal's p."}, "notes": ["Our DFT code projects the states on free atoms' orbitals, made orthogonal by Löwdin's method, and our own script averages over energy, so counts and shares are approximate.", "A shell's centre is the mean energy of the middle 80% of its filled states, over all its element's atoms, and its marks are the means around their 10% and 90% points. Its count includes its share of the bonds, so a formally empty shell has one too.", "Energies are from the Fermi level, and states are counted down to −17 eV. A shell may have gaps between its marks, so its centre is a mean and needn't be a level. Weight in a distant band can pull a mark far out, and the centre too.", "Densities of states are of both spins, and are converged to about 5%, except beside narrow peaks and in dips. Those at the Fermi level are averaged over about 0.1 eV, so beside a steep edge they take in its tail.", "The rest of the states lies in shells that aren't named, such as most elements' outer s, or in no orbital, as between the atoms. Most metals' empty p shells aren't projected on, so their neighbours' counts and shares take in part of that weight.", "These states are calculated without spin–orbit coupling, which would split Ta 5d.", "The remaining notes are on the crystal's structure and ground state.", "r²SCAN can give a metal moments that are too large, or that the real one lacks, and can choose the wrong order."], "values": {"filled_shells": {"Ta 5d": {"electrons_per_atom": 4.1, "centre_eV": -2.56, "lower_mark_eV": -6.3, "upper_mark_eV": -0.5}, "V 3d": {"electrons_per_atom": 4.0, "centre_eV": -1.91, "lower_mark_eV": -4.7, "upper_mark_eV": -0.4}, "Ge 4s": {"electrons_per_atom": 1.3, "centre_eV": -9.86, "lower_mark_eV": -11.6, "upper_mark_eV": -5.7}, "Ge 4p": {"electrons_per_atom": 3.0, "centre_eV": -4.04, "lower_mark_eV": -7.0, "upper_mark_eV": -2.0}}, "states_at_the_fermi_level_per_eV_per_atom": 0.49, "mean_states_per_eV_per_atom_in_ranges_from_the_fermi_level": {"−1.5 to 0 eV": 0.6, "−0.3 to 0 eV": 0.62, "0 to 0.3 eV": 0.48, "0 to 1.5 eV": 0.74}, "shares_at_the_fermi_level_percent": {"V 3d": 53, "Ta 5d": 37, "Ge 4p": 5, "Ge 4s": 1, "the rest": 5}, "states_at_the_fermi_level_per_eV_per_atom_of_its_element": {"Ta 5d": 0.57, "V 3d": 0.83, "Ge 4s": 0.009, "Ge 4p": 0.06}}, "structure": {"cell": {"a": 5.012, "b": 12.933, "c": 7.461}, "sites": [["Ta", "2a", 0, 0, 0], ["Ta", "4d", 0, 0.1125, 0.3358], ["Ta", "4e", 0.5, 0.127, 0.0926], ["V", "2b", 0.5, 0, 0.4765], ["V", "8f", 0.2538, 0.1683, 0.7257], ["Ge", "2a", 0, 0, 0.6309], ["Ge", "2b", 0.5, 0, 0.8186], ["Ge", "4d", 0, 0.2047, 0.0194], ["Ge", "4e", 0.5, 0.1917, 0.4222]], "relaxed_in": "r²SCAN", "starting_structure": "a calculated one from the Alexandria database"}, "ground_state": {"method": "r²SCAN", "program": "our DFT code", "energy_above_hull_meV_per_atom": 11, "magnetic_order": "antiferromagnetic"}, "notes_on_the_results": {"notes": ["Within 1.5 eV of the Fermi level the density of states, per eV and atom and averaged over about 0.1 eV, is highest (1.11) at the upper end of that range. Within 1.5 eV of the Fermi level it is lowest (0.43) at −1.10 eV."]}, "run_times": {"this_property": ["Our DFT code, r²SCAN single point with density of states (32 atoms, 144 k-points, 700-point k-mesh for the density of states, spin-polarised): 24 min on 16 vCPUs (AMD EPYC)."]}}